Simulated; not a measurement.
{"formula": "La2YGa", "space_group": "Cmcm", "property": "plasma frequency and Fermi velocity", "method": {"name": "r²SCAN", "program": "The DFT code and BoltzTraP2 26.3.1", "known_error": "In our tests on 28 metals, its plasma frequencies missed the measured ones by 13% in the median and were mostly too high, most of all in the magnets Fe and FeSn, at 1.7 and 2.6 times the measured."}, "notes": ["BoltzTraP2 interpolated the bands from 144 irreducible k-points. The sums over the Fermi surface are at 300 K, without spin–orbit coupling. The plasma frequency is Drude's, unscreened. All electrons are taken to have one mean free path λ, which isn't calculated. Correlations that make electrons heavier are left out.", "These are the figures of the magnetic order that is given, and can change much with that order.", "The remaining notes are on the crystal's structure and ground state.", "r²SCAN can give a metal moments that are too large, or that the real one lacks, and can choose the wrong order."], "values": {"plasma_frequency_eV": 2.38, "rms_fermi_velocity_1e5_m_per_s": 2.78, "resistivity_times_mean_free_path_1e-16_ohm_m2": 26.2, "lowest_plasma_frequency_eV": 1.77, "highest_plasma_frequency_eV": 2.75, "resistivity_times_mean_free_path_along_best_axis_1e-16_ohm_m2": 20.6, "resistivity_times_mean_free_path_along_worst_axis_1e-16_ohm_m2": 41.4, "spin_polarisation_of_current_percent": 23}, "structure": {"cell": {"a": 4.291, "b": 12.515, "c": 9.583}, "sites": [["La", "8f", 0, 0.1414, 0.0649], ["Y", "4c", 0, 0.4265, 0.25], ["Ga", "4c", 0, 0.7623, 0.25]], "relaxed_in": "r²SCAN", "starting_structure": "a calculated one from the Alexandria database"}, "ground_state": {"method": "r²SCAN", "program": "dft", "energy_above_hull_meV_per_atom": 77, "magnetic_order": "ferromagnetic", "kind_of_order_is_decided_in_this_method": false}, "notes_on_the_results": {"notes": ["The plasma frequency is 2.75 eV along a, 2.52 along c and 1.77 along b, with a root mean square of 2.38.", "The resistivity times λ is 20.6 × 10⁻¹⁶ Ω m² along a, 23.8 along c and 41.4 along b, with a harmonic mean of 26.2.", "The mean plasma frequency is 1.87 eV for the majority spin and 1.48 eV for the minority spin, which add in squares. In these sums the two spins have 0.57 and 0.34 states per eV and atom, with root-mean-square velocities of 2.74 and 2.83 × 10⁵ m/s. With one relaxation time, the current's spin polarisation is 23%, in favour of the majority spin."]}, "run_times": {"this_property": ["r²SCAN single point with band energies, 3 runs (8 atoms, 400 k-points, spin-polarised): from 30 s (bands at 66 k-points) to 47 s (bands at 320 k-points) on 16 vCPUs, summing to 1.8 min.", "BoltzTraP2, band interpolation and Boltzmann transport, 2 runs (8 atoms, 18 bands): 4 s (66 irreducible k-points) and 6 s (144 irreducible k-points) on 4 vCPUs (Intel Xeon).", "Together these used 29 vCPU-minutes."]}}